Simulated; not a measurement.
{"formula": "ZrNb2Ru5B2", "space_group": "Cmmm", "property": "Mössbauer parameters", "of": {"nucleus": "99Ru"}, "method": {"name": "r²SCAN", "program": "dft", "known_error": "In our tests its isomer shifts missed 11 measured ones by 0.06 mm/s on average, of a range of 1.9."}, "notes": ["The parameters are for atoms at rest. Velocities are for the γ ray of 89.4 keV. The coupling is eQVzz, for the excited level's tabulated quadrupole moment Q of +231 mb (Stone, IAEA, INDC(NDS)-0833, 2021). A site's number counts its element's sites in the structure's order.", "The isomer shift is against Ru metal, from the density at the nucleus by a straight line that is fitted to the measured shifts of 11 sites. Four of those are complex ions, which we calculated in salts of our own choice. We haven't compared this nucleus's calculated couplings with measured ones.", "Where the asymmetry is near 1, the signs and Vzz's axis say little."], "caution": "Some of these results are doubtful; see the notes after them.", "values": {"sites": {"Ru1": {"isomer_shift_mm_per_s": -0.11, "quadrupole_coupling_mm_per_s": 0.71, "Vzz_1e21_V_per_m2": 9.2, "asymmetry": 0.6, "Vzz_axis": "along c"}, "Ru2": {"isomer_shift_mm_per_s": -0.12, "quadrupole_coupling_mm_per_s": 0.51, "Vzz_1e21_V_per_m2": 6.63, "asymmetry": 0.97}, "Ru3": {"isomer_shift_mm_per_s": -0.12, "quadrupole_coupling_mm_per_s": 0.22, "Vzz_1e21_V_per_m2": 2.82, "asymmetry": 0.67, "Vzz_axis": "along c"}, "Ru4": {"isomer_shift_mm_per_s": -0.11, "quadrupole_coupling_mm_per_s": -0.32, "Vzz_1e21_V_per_m2": -4.15, "asymmetry": 0.66, "Vzz_axis": "at 63° to its shortest bond (to B)"}}, "mean_isomer_shift_mm_per_s": -0.11}, "structure": {"cell": {"a": 13.305, "b": 13.334, "c": 3.054}, "sites": [["Zr", "4i", 0, 0.1757, 0], ["Nb", "4e", 0.25, 0.25, 0], ["Nb", "4g", 0.3244, 0, 0], ["Ru", "2c", 0.5, 0, 0.5], ["Ru", "2d", 0, 0, 0.5], ["Ru", "8q", 0.1065, 0.3264, 0.5], ["Ru", "8q", 0.1791, 0.1042, 0.5], ["B", "4g", 0.1218, 0, 0], ["B", "4i", 0, 0.3789, 0]], "relaxed_in": "r²SCAN", "starting_structure": "a guess, made by putting other elements into another crystal's structure, and relaxing or resizing it with learned potentials"}, "ground_state": {"method": "r²SCAN", "program": "dft", "energy_above_hull_meV_per_atom": 0, "magnetic_order": "none"}, "notes_on_the_results": {"notes": ["At Ru2 the asymmetry is so near 1 that the quadrupole coupling and Vzz have no sign.", "By Löwdin's projections, Ru1's d orbitals hold 7.21 electrons, and dxy + dx²−y² − (dxz + dyz)/2 − dz² is +0.10, with z along the axis of Vzz; Ru2's d orbitals hold 7.26 electrons, and dxy + dx²−y² − (dxz + dyz)/2 − dz² is +0.15, with z along the axis of Vzz; Ru4's d orbitals hold 7.26 electrons, and dxy + dx²−y² − (dxz + dyz)/2 − dz² is −0.08, with z along the axis of Vzz. These counts move charge from anions to cations, so they compare only between sites with like neighbours, and to about 0.03 electron. A positive imbalance makes Vzz more positive, but uneven p orbitals, which aren't counted, often outweigh it."]}, "run_times": {"this_property": ["r²SCAN single point with electric field gradients, 2 runs (20 atoms): 10 s (324 k-points) and 27 s (704 k-points) on 16 vCPUs (AMD EPYC).", "r²SCAN single point (20 atoms, 324 k-points): 27 s on 16 vCPUs (AMD EPYC).", "Together these used 17 vCPU-minutes."]}}